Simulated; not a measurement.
{"formula": "Pd5Au6Zn", "space_group": "Cmmm", "property": "Mössbauer parameters", "of": {"nucleus": "197Au"}, "method": {"name": "r²SCAN", "program": "dft", "known_error": "Those of linear gold(I) were 11 to 38% too small, and those of square-planar gold(III) up to 1.9 mm/s off, most of all where the measured one is near zero."}, "notes": ["Spin–orbit coupling is left out, which can move the gradients at and beside Au. In our tests it moved some heavy elements' by next to nothing, and Bi's in Bi₂Se₃ by over half.", "Where the asymmetry is near 1, the signs and Vzz's axis say little."], "caution": "Some of these results are doubtful; see the notes after them.", "structure": {"cell": {"a": 4.027, "b": 11.992, "c": 7.975}, "sites": [["Pd", "2a", 0, 0, 0], ["Pd", "4i", 0, 0.3328, 0], ["Pd", "4j", 0, 0.3397, 0.5], ["Au", "4l", 0, 0.5, 0.2484], ["Au", "8n", 0, 0.1666, 0.2526], ["Zn", "2d", 0, 0, 0.5]], "relaxed_in": "r²SCAN", "starting_structure": "a calculated one from the Alexandria database"}, "values": {"sites": {"Au1": {"isomer_shift_mm_per_s": null, "quadrupole_splitting_mm_per_s": 0.68, "Vzz_1e21_V_per_m2": 5.61, "asymmetry": 0.98}, "Au2": {"isomer_shift_mm_per_s": null, "quadrupole_splitting_mm_per_s": 0.56, "Vzz_1e21_V_per_m2": 5.21, "asymmetry": 0.34, "Vzz_axis": "along its bonds to Pd and Zn"}}}, "ground_state": {"method": "r²SCAN", "program": "dft", "energy_above_hull_meV_per_atom": 29, "magnetic_order": "none"}, "notes_on_the_results": {"notes": ["The parameters are for atoms at rest. Velocities are for the γ ray of 77.3 keV. The splitting has the sign of eQVzz, for the ground level's tabulated quadrupole moment Q of +547 mb (Stone, IAEA, INDC(NDS)-0833, 2021). A site's number counts its element's sites in the structure's order.", "At Au1 the isomer shift comes out as +0.59 mm/s.", "At Au1 the asymmetry is so near 1 that the quadrupole splitting and Vzz have no sign.", "At Au2 the isomer shift comes out as +0.47 mm/s.", "At Au2, a coarser mesh of k-points changes the quadrupole splitting by 0.03 mm/s.", "By Löwdin's projections in the DFT code, Au1's d orbitals hold 9.74 electrons, and dxy + dx²−y² − (dxz + dyz)/2 − dz² is 0.00, with z along the axis of Vzz; Au2's d orbitals hold 9.74 electrons, and dxy + dx²−y² − (dxz + dyz)/2 − dz² is 0.00, with z along the axis of Vzz. These counts move charge from anions to cations, so they compare only between sites with like neighbours, and to about 0.03 electron. A positive imbalance makes Vzz more positive, but uneven p orbitals, which aren't counted, often outweigh it.", "The isomer shift is against a source in Pt, from the density at the nucleus by a straight line that is fitted to the measured shifts of 12 sites. It misses those by nearly a fifth of their range, so the shift isn't given as a value."]}, "run_times": {"this_property": ["r²SCAN single point with electric field gradients (12 atoms, 960 k-points): 58 s on 4 vCPUs (Intel Xeon).", "r²SCAN single point with electric field gradients on a coarser k-mesh as a check (12 atoms, 432 k-points): 44 s on 4 vCPUs (Intel Xeon).", "r²SCAN single point (12 atoms, 432 k-points): 1.8 min on 4 vCPUs (Intel Xeon).", "Together these used 14 vCPU-minutes."]}}